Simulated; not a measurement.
{"formula": "BaZn2Si2O7", "space_group": "Cmcm", "property": "vacancy", "of": {"defect": "Si vacancy", "charge": 0}, "method": {"name": "r²SCAN supercell, relaxed in a fixed cell", "program": "dft", "known_error": "In 25 pure metals the vacancy's energy was 0.3 eV from the measured one on average and up to 1.1 eV off, and five vacancies other than O's in compounds with a gap were 0.2 to 1.1 eV too low; no alloy or metallic compound was checked, and of magnetic compounds only two oxides, whose O vacancies were 0.3 and 0.9 eV too high."}, "notes": ["It is in a supercell of 72 atoms that repeats every 10.1 Å.", "In the compound the chemical potential of Si is at most its element's, and wherever it is lower, the vacancy costs less by as much.", "Only the neutral defect was calculated, though in a crystal with a gap a charged one may cost less.", "The remaining notes are on the crystal's structure and ground state.", "The gap in r²SCAN is typically 20 to 30% too narrow, by our tests."], "caution": "Some of these results are doubtful; see the notes after them.", "values": {"formation_energy_with_its_atom_put_in_its_element_eV": 12.26, "element_as": "Si (space group Fd-3m)", "change_of_net_moment_muB": 0.0}, "structure": {"cell": {"a": 12.96, "b": 7.838, "c": 6.625}, "sites": [["Ba", "4c", 0, 0.2335, 0.25], ["Zn", "8e", 0.2747, 0, 0], ["Si", "8g", 0.1187, 0.7962, 0.25], ["O", "4c", 0, 0.881, 0.25], ["O", "8g", 0.1929, 0.9663, 0.25], ["O", "16h", 0.1317, 0.3104, 0.5445]], "relaxed_in": "r²SCAN", "starting_structure": "a calculated one from the Materials Project"}, "ground_state": {"method": "r²SCAN", "program": "dft", "energy_above_hull_meV_per_atom": 0, "magnetic_order": "none"}, "notes_on_the_results": {"notes": ["With no atom moved, it would take 17.85 eV in a run without spin, and perhaps far less with spin.", "Relaxing moves the nearest atoms: 4 O by between 0.69 Å inwards and 0.28 Å outwards. That counts only the distance from the site, and the whole move is up to 1.60 Å. The distances that shorten by 0.4 Å or more, to under 3.6 Å, are 1 Ba–O from 3.43 to 2.74 Å, 2 O–O from 2.70 to 1.44 Å, 1 Si–Zn from 3.06 to 2.66 Å, 1 O–Zn from 3.07 to 2.18 Å, 1 Zn–Zn from 3.97 to 3.36 Å, 1 O–Zn from 3.58 to 2.73 Å and 4 more, which may include new bonds. One further Zn atom moves by 0.7 Å.", "The crystal's gap in r²SCAN is 4.02 eV, and the vacancy leaves 2.0 electrons in it, about 0.4 eV above the valence band, and 2.0 electrons in it, about 1.3 eV above the valence band. Further filled levels lie up to about 0.2 eV above the valence band.", "A learned potential (PET-OMat) gave DFT its first guess. It also pushed the atoms around this vacancy to look for other minima, and the lowest that it reached in that way led DFT to the form that counts. Such a search can miss a still lower one. Nine further starting structures for DFT had a new bond or two between the vacancy's anions, or one anion moved into the empty site. Those gave no clearly lower form. Also relaxed: the same site from its first guess, 0.08 eV higher (its largest move is O's 1.56 Å, its shortest new contact is O–O at 1.42 Å and its highest filled level lies about 1.3 eV above the valence band); the same site from a starting structure with an anion in the empty site, 0.50 eV higher (its largest move is O's 1.25 Å, its shortest new contact is O–O at 1.40 Å and its highest filled level lies about 1.1 eV above the valence band); the same site from a starting structure with bonded anions, 0.74 eV higher (its largest move is O's 1.30 Å, its shortest new contact is O–O at 1.41 Å and its highest filled level lies about 1.1 eV above the valence band); the same site from a starting structure with bonded anions, 0.82 eV higher; the same site from a starting structure with bonded anions, 2.09 eV higher; the same site from a starting structure with bonded anions, 2.39 eV higher; the same site from a starting structure with bonded anions, 2.42 eV higher; the same site from a starting structure with an anion in the empty site, 2.46 eV higher.", "The remaining notes are on the crystal's structure and ground state.", "The crystal's relaxation began in space group Cmc2_1 with 24 atoms in the primitive cell, and ended within 0.03 Å of the higher symmetry of space group Cmcm."]}, "run_times": {"this_property": ["The learned potential PET-OMat, relaxations of a supercell with a vacancy (71 atoms, 1 defect position): 2.8 min on 16 vCPUs (AMD EPYC).", "r²SCAN relaxation in a fixed cell, 13 runs (9 k-points): from 31 s (72 atoms, 6 steps) to 99 s (71 atoms, 16 steps) on 16 vCPUs, summing to 14 min.", "r²SCAN single point, 27 runs (71 atoms): from 28 s (9 k-points) to 82 s (9 k-points, spin-polarised) on 16 vCPUs, summing to 17 min.", "r²SCAN single point, 2 runs (24 atoms): 13 s (3×3×3 k-mesh) and 24 s (54 k-points) on 4 vCPUs (AMD EPYC).", "Together these used 9.0 vCPU-hours.", "Its runs, timed or not, include those on the perfect crystal, but not any shared ones behind its element's energy."]}}